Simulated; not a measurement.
{"formula": "TiTaPt2", "space_group": "Cmmm", "property": "plasma frequency and Fermi velocity", "method": {"name": "r²SCAN", "program": "The DFT code and BoltzTraP2 26.3.1", "known_error": "In our tests on 28 metals, its plasma frequencies missed the measured ones by 13% in the median and were mostly too high, most of all in the magnets Fe and FeSn, at 1.7 and 2.6 times the measured."}, "notes": ["BoltzTraP2 interpolated the bands from 3252 irreducible k-points. The sums over the Fermi surface are at 300 K, without spin–orbit coupling. The plasma frequency is Drude's, unscreened. All electrons are taken to have one mean free path λ, which isn't calculated. Correlations that make electrons heavier are left out.", "These are the figures of the magnetic order that is given, and can change much with that order.", "The remaining notes are on the crystal's structure and ground state.", "r²SCAN can give a metal moments that are too large, or that the real one lacks, and can choose the wrong order."], "values": {"plasma_frequency_eV": 5.22, "rms_fermi_velocity_1e5_m_per_s": 5.81, "resistivity_times_mean_free_path_1e-16_ohm_m2": 11.3, "lowest_plasma_frequency_eV": 4.03, "highest_plasma_frequency_eV": 5.78, "resistivity_times_mean_free_path_along_best_axis_1e-16_ohm_m2": 9.25, "resistivity_times_mean_free_path_along_worst_axis_1e-16_ohm_m2": 18.3}, "structure": {"cell": {"a": 5.607, "b": 8.02, "c": 2.804}, "sites": [["Ti", "2a", 0, 0, 0], ["Ta", "2b", 0.5, 0, 0], ["Pt", "4f", 0.25, 0.25, 0.5]], "relaxed_in": "r²SCAN", "starting_structure": "a calculated one from the Alexandria database"}, "ground_state": {"method": "r²SCAN", "program": "dft", "energy_above_hull_meV_per_atom": 19, "magnetic_order": "antiferromagnetic"}, "notes_on_the_results": {"notes": ["The plasma frequency is 5.78 eV along b, 5.67 along c and 4.03 along a, with a root mean square of 5.22. On their own k-mesh, these sums have 0.49 states per eV and atom at the Fermi level.", "The resistivity times λ is 9.25 × 10⁻¹⁶ Ω m² along c, 9.62 along b and 18.3 along a, with a harmonic mean of 11.3."]}, "run_times": {"this_property": ["r²SCAN single point with band energies, 12 runs (8 atoms, 704 k-points, spin-polarised): from 31 s (bands at 170 k-points) to 43 s (bands at 320 k-points) on 16 vCPUs, summing to 7.3 min.", "BoltzTraP2, band interpolation and Boltzmann transport, 3 runs (8 atoms, 18 bands): from 10 s (170 irreducible k-points) to 18 s (1,210 irreducible k-points) on 4 vCPUs (Intel Xeon), summing to 39 s.", "BoltzTraP2, band interpolation and Boltzmann transport (8 atoms, 18 bands, 3,252 irreducible k-points): 36 s on 32 vCPUs (AMD EPYC).", "Together these used 2.3 vCPU-hours."]}}